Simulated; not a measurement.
{"formula": "Co4ZnAl5", "space_group": "P4/mmm", "property": "magnetic ground state among collinear orders", "method": {"name": "r²SCAN", "program": "dft", "known_error": "On metals of V to Ni other than oxides and halides in our tests, it told rightly whether a magnet has a net moment or is an antiferromagnet in 82 of 96, made strong magnets' net moments 14% too large on average, and gave moments to 13 of 22 that have no magnetic order. Its competing phases and elements may have used any of our builds. Put on one zero, their energies agreed within 0.13 meV per atom in nine of ten, but about one magnetic run in fifty ended in another state."}, "notes": ["The moments are spins alone, and a site's is that within a sphere whose radius is about 0.4 of its atom's shortest bond.", "A label such as Co1 counts that element's sites, in the structure's order.", "r²SCAN puts the magnetic metals Cr, Fe and Co too low in energy beside many of their compounds, so one that has been made can seem unstable, most of all where that element is among its competing phases.", "Plain r²SCAN's moments in the antiferromagnetic metals that we tested were about right where the measured ones are large, but 1 to 2 μB too high where those are about 2 μB or less. Plain r²SCAN also gives moments, small or large, to many metals that have no magnetic order."], "caution": "Some of these results are doubtful; see the notes after them.", "structure": {"cell": {"a": 2.883, "c": 14.505}, "sites": [["Co", "2g", 0, 0, 0.2088], ["Co", "2g", 0, 0, 0.4041], ["Zn", "1a", 0, 0, 0], ["Al", "1d", 0.5, 0.5, 0.5], ["Al", "2h", 0.5, 0.5, 0.1199], ["Al", "2h", 0.5, 0.5, 0.3087]], "relaxed_in": "r²SCAN", "starting_structure": "a calculated one from the Alexandria database"}, "values": {"magnetic_order": "antiferromagnetic", "kind_of_order_is_decided_in_this_method": true, "net_moment_μB_per_formula_unit": 0.0, "site_moments_μB": {"Co1": [0.83, -0.83], "Co2": [0.59, -0.59]}, "list_of_orders": [{"order": "the ground state's order (spins opposed in all of the Co2–Co2 pairs at 2.81 Å, none of the Co1–Co1 pairs at 2.86 Å, none of the Co2–Co2 pairs at 2.86 Å, all of the Co1–Co2 pairs at 2.86 Å and all of the Co1–Co1 pairs at 6.18 Å)", "energy_meV_per_magnetic_atom": -17.4}, {"order": "spins opposed in none of the Co2–Co2 pairs at 2.81 Å, none of the Co1–Co1 pairs at 2.86 Å, none of the Co2–Co2 pairs at 2.86 Å, all of the Co1–Co2 pairs at 2.86 Å and all of the Co1–Co1 pairs at 6.18 Å", "energy_meV_per_magnetic_atom": -7.8}, {"order": "spins opposed in all of the Co2–Co2 pairs at 2.81 Å, none of the Co1–Co1 pairs at 2.86 Å, none of the Co2–Co2 pairs at 2.86 Å, all of the Co1–Co2 pairs at 2.86 Å and none of the Co1–Co1 pairs at 6.18 Å", "energy_meV_per_magnetic_atom": -7.7}, {"order": "parallel spins (0.3 to 0.7 μB on Co)", "energy_meV_per_magnetic_atom": 0}]}, "ground_state": {"method": "r²SCAN", "program": "dft", "energy_above_hull_meV_per_atom": 37}, "notes_on_the_results": {"notes": ["By their coarse meshes of k-points, the list's energies can be several meV off.", "Spins are opposed in all of the Co2–Co2 pairs at 2.78 Å and in all of the Co1–Co2 pairs at 2.83 Å. The spins form alternating (001) layers, 2.8 to 6.1 Å apart.", "This is the lowest state found from 26 collinear starts. The list's distances and energies, per Co, are from rougher runs with fewer k-points, on the structure relaxed from parallel spins. With the two compared states relaxed and with the full k-points, this state lies 19.6 meV per Co below parallel spins. The list leaves out further states, from −6.8 up."]}}